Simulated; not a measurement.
{"formula": "Hg3Se2Cl2", "space_group": "I2_13", "property": "piezoelectric response", "method": {"name": "r²SCAN+rVV10, from the Berry phases and stresses of strained cells, the Born charges and the vibrations at Γ, at 0 K, with the response to a field in r²SCAN", "program": "dft", "known_error": "In our tests of r²SCAN on three crystals like wurtzite, d₃₃ was 2 to 20% from the measured one, and a soft crystal's coefficients, or those whose electrons' and atoms' parts largely cancel, can be much further off."}, "notes": ["The coefficients are the independent ones of one domain, in Voigt's notation, with x along a and y in the plane of a and b. e is for a held strain, and d for a free crystal. Both change sign in the inverted crystal.", "The values leave out spin–orbit coupling.", "The remaining notes are on the crystal's structure and ground state.", "The gap in r²SCAN+rVV10 is typically 20 to 30% too narrow, by our tests."], "values": {"largest_longitudinal_e_C_per_m2": 0.25, "largest_longitudinal_d_pC_per_N": 11.9, "largest_shear_d_pC_per_N": 20.6, "size_of_hydrostatic_d_pC_per_N": 0.0, "largest_longitudinal_g_mV_m_per_N": 91.8, "largest_thickness_coupling_k2_percent": 1.2, "largest_shear_thickness_coupling_k2_percent": 3.5, "largest_clamped_film_e31f_C_per_m2": 0.25, "largest_harvesting_figure_GPa": 0.51, "e_C_per_m2": {"e14": -0.22}, "d_pC_per_N": {"d14": -20.6}, "elastic_constants_GPa": {"C11": 30.8, "C12": 26.2, "C44": 10.7}}, "structure": {"cell": {"a": 9.058}, "sites": [["Hg", "12b", 0.3084, 0, 0.25], ["Se", "8a", 0.2768, 0.2768, 0.2768], ["Cl", "8a", 0.0189, 0.0189, 0.0189]], "relaxed_in": "r²SCAN+rVV10", "starting_structure": "a measured one from the Crystallography Open Database"}, "ground_state": {"method": "r²SCAN+rVV10", "program": "dft", "energy_above_hull_meV_per_atom": 0, "magnetic_order": "none"}, "notes_on_the_results": {"notes": ["The longitudinal e is largest in size along [111], at −0.25 C/m². Of that, +0.03 comes from the electrons with the atoms held, and −0.28 from the atoms' shifts, to which the vibration at 110 cm⁻¹ (75% Cl, 14% Se and 11% Hg, by kinetic energy) gives −0.24.", "A plate's most nearly longitudinal thickness vibration has a coupling k² of up to 1.2%, with the plate's normal along [111]. Along it, the static permittivity with the cell held is 14.2, and the stiffness against stretching is 42 GPa. A shear thickness vibration's k² is up to 3.5%, with the normal along (x, y, z) = (0.71, 0.00, 0.71). Its motion is along (x, y, z) = (0.00, 1.00, 0.00), with an e of 0.22 C/m² in size and a stiffness at zero field of 10.7 GPa. The static permittivity along that normal is 14.2.", "In a film that its substrate holds in the plane, the transverse coefficient e₃₁,f, which is the charge on its faces for a stretch in the plane, is up to 0.25 C/m² in size, with the film's normal along (x, y, z) = (0.59, 0.59, 0.54). With that normal, e₃₁,f is +0.25 C/m² for any stretch in the plane. Of the +0.25, −0.03 comes from the electrons with the atoms held, and +0.28 from the atoms' shifts, to which the vibration at 110 cm⁻¹ (75% Cl, 14% Se and 11% Hg, by kinetic energy) gives +0.24. The harvesting figure e₃₁,f²/ε is up to 0.51 GPa, with the normal along (x, y, z) = (0.59, 0.59, 0.54), where the film's relative permittivity is 14.3.", "In size, the largest longitudinal d is 11.9 pC/N, along [111]. The largest voltage coefficient g of a plate with electrodes on its faces, which is d over the free crystal's permittivity, both along its normal, is 91.8 mV m/N, along [111]. The largest shear coefficient of any cut is 20.6 pC/N in size, with the field along [001], and the shear in the plane normal to the field. The crystal isn't polar, so an equal pressure on all sides gives no polarisation."]}, "run_times": {"this_property": ["r²SCAN+rVV10 finite-difference Γ-point phonons with their ground state (14 atoms, 4×4×4 k-mesh): 98 s on 16 vCPUs (Intel Xeon).", "r²SCAN DFPT permittivity and Born charges with their ground state (14 atoms, 4×4×4 k-mesh, further k-points of its own for the field's response): 21 s on 16 vCPUs (AMD EPYC).", "r²SCAN+rVV10 single point with Berry-phase polarisation, 3 runs (14 atoms, 4×4×4 k-mesh): 15 to 41 s each on 4 vCPUs (Intel Xeon), summing to 93 s.", "Together these used 38 vCPU-minutes."]}}